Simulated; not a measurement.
{"formula": "K2PuAl2Sb4", "space_group": "C2/m", "property": "orbital make-up of the electronic states", "method": {"name": "r²SCAN+rVV10, with Löwdin's projections of the states", "program": "our DFT code", "known_error": "In our tests on 61 crystals, our DFT code and VASP agreed within 0.05 eV on a centre and 1 point on a share nine times in ten, but another choice of orbitals often changes a share by 10 to 60% of itself, and typically moves a centre by 0.1 eV, or by 0.3 for an early metal's d and 0.7 for a metal's p."}, "notes": ["Our DFT code projects the states on free atoms' orbitals, made orthogonal by Löwdin's method, and our own script averages over energy, so counts and shares are approximate.", "A shell's centre is the mean energy of the middle 80% of its filled states, over all its element's atoms, and its marks are the means around their 10% and 90% points. Its count includes its share of the bonds, so a formally empty shell has one too.", "In reality the 5f states of Pu are much changed by spin–orbit coupling and by correlation, which are left out, so their figures are only a rough guide.", "The shares of the highest filled and the lowest empty state are means over any states that are degenerate with them. Those within 0.3 eV can differ, since a flatter band nearby can outweigh that state.", "The rest of the states lies in shells that aren't named, such as most elements' outer s, or in no orbital, as between the atoms. Most metals' empty p shells aren't projected on, so their neighbours' counts and shares take in part of that weight.", "The d shell of Pu is wide enough to take in part of the neighbours' states, so its weight in the filled states can be too high.", "These states are calculated without spin–orbit coupling, which would split Sb 5p, and could mix or swap the make-up of the band edges.", "The remaining notes are on the crystal's structure and ground state.", "A partly filled 5f shell has several states in r²SCAN, and a calculation can end in one that is up to 0.1 eV per atom above the lowest, with another gap and another ranking of the magnetic orders.", "The ground state's two gaps alone don't show whether spin–orbit coupling has inverted the bands.", "r²SCAN+rVV10 can choose the wrong magnetic order, or give one to a crystal that really has none."], "caution": "The crystal's structure or ground state is in some doubt; see the notes after the results.", "values": {"filled_shells": {"K 3p": {"electrons_per_atom": 6.0, "centre_eV": -14.51, "lower_mark_eV": -14.6, "upper_mark_eV": -14.5}, "Pu 6d": {"electrons_per_atom": 2.4, "centre_eV": null, "lower_mark_eV": null, "upper_mark_eV": -0.8}, "Pu 5f": {"electrons_per_atom": 5.3, "centre_eV": -1.07, "lower_mark_eV": -1.7, "upper_mark_eV": -0.2}, "Al 3p": {"electrons_per_atom": 1.9, "centre_eV": null, "lower_mark_eV": null, "upper_mark_eV": -1.4}, "Sb 5s": {"electrons_per_atom": 1.5, "centre_eV": -8.67, "lower_mark_eV": -10.1, "upper_mark_eV": -4.3}, "Sb 5p": {"electrons_per_atom": 3.7, "centre_eV": -1.92, "lower_mark_eV": -4.3, "upper_mark_eV": -0.5}}, "shares_within_0.3_eV_of_the_valence_band_top_percent": {"Sb 5p": 47, "Pu 5f": 43, "Pu 6d": 4, "Sb 5s": 2, "Al 3p": 1, "the rest": 3}, "shares_within_0.3_eV_of_the_conduction_band_bottom_percent": {"Pu 5f": 69, "Sb 5p": 22, "Pu 6d": 4, "Al 3p": 1, "Sb 5s": 1, "the rest": 3}, "shares_of_the_highest_filled_state_percent": {"Sb 5p": 70, "Pu 5f": 23, "Al 3p": 2, "Sb 5s": 1, "the rest": 4}, "shares_of_the_lowest_empty_state_percent": {"Pu 5f": 81, "Sb 5p": 12, "Pu 6d": 5, "Al 3p": 1, "the rest": 1}}, "structure": {"cell": {"a": 16.384, "b": 4.361, "c": 8.379, "beta": 108.39}, "sites": [["K", "4i", 0.1307, 0, 0.5538], ["Pu", "2a", 0, 0, 0], ["Al", "4i", 0.3292, 0, 0.0235], ["Sb", "4i", 0.2055, 0, 0.1851], ["Sb", "4i", 0.4853, 0, 0.2494]], "relaxed_in": "r²SCAN+rVV10", "starting_structure": "a calculated one from the Alexandria database"}, "ground_state": {"method": "r²SCAN+rVV10", "program": "our DFT code", "energy_above_hull_meV_per_atom": 42, "magnetic_order": "antiferromagnetic"}, "notes_on_the_results": {"notes": ["Part of Pu 6d lies far down, among the s bands, which pull its lower mark down to −8.9 eV, and can pull its centre too, which comes out at −3.13 eV, so neither is given as a value.", "Part of Al 3p lies far down, among the s bands, which pull its lower mark down to −9.4 eV, and can pull its centre too, which comes out at −4.13 eV, so neither is given as a value.", "Energies are from the valence-band top, and states are counted down to −12 eV, or −17 for K 3p, Pu 6d, Al 3p, Sb 5s and Sb 5p. A shell may have gaps between its marks, so its centre is a mean and needn't be a level. Weight in a distant band can pull a mark far out, and the centre too.", "The highest energy at which K 3p holds most of the states is −14.45 eV, and the next band begins 3.70 eV above that.", "The remaining notes are on the crystal's structure and ground state.", "The ground state's moments on plutonium are the spins alone, without the orbital moments that spin–orbit coupling brings. The real moments on plutonium, and their order, may be quite different, or they may vanish.", "In r²SCAN+rVV10, a gap as narrow as this crystal's is often half the real one, or less."]}, "run_times": {"this_property": ["Our DFT code, r²SCAN+rVV10 single point with density of states (18 atoms, 4×4×4 k-mesh, 392-point k-mesh for the density of states, spin-polarised): 16 min on 16 vCPUs (Intel Xeon)."]}}